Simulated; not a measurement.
{"formula": "Sb8Te3", "space_group": "R-3m", "property": "surface energy and work function", "of": {"face": "(0 1 -1 2)", "terminations": ["Sb, with Te at 0.33 Å and Sb at 1.06 Å beneath it as cut", "Te, with Sb at 1.04 Å beneath it as cut"]}, "method": {"name": "r²SCAN+rVV10 on a slab", "program": "dft", "known_error": "In our r²SCAN tests, work functions were 0.2 eV too low on average and up to 0.7 (37 faces of 16 crystals), and five elements' mean surface energies within 21% of measurement; compounds' are untested."}, "notes": ["The surface stress is rough: in our test on one face of a metal, it went from 0.8 to 1.9 N/m with the mesh and the thickness.", "Layers, chains or molecules can stay where the learned potential left them, with forces under the limit, so the outer atoms' moves are unsure.", "The cut isn't flat, but goes round some atoms.", "The cut breaks 4.3 Sb–Te (3.01 to 3.17 Å) and 3.2 Sb–Sb (2.91 to 2.92 Å) bonds per nm², besides 4.3 Sb–Te (3.56 Å) and 3.2 Sb–Sb (3.40 Å) contacts, for the two new faces together.", "The slab's two sides differ, so its energy and stress are their means, and any pair of numbers is in the order of the terminations.", "The slab is bare and stoichiometric. A learned potential (PET-OMat) chose its cut and starting positions, from which r²SCAN+rVV10 relaxed it, with its middle held. A reconstruction may have been missed, and no other thickness was tried.", "The values leave out spin–orbit coupling."], "structure": {"cell": {"a": 4.313, "c": 64.72}, "sites": [["Sb", "6c", 0, 0, 0.0958], ["Sb", "6c", 0, 0, 0.1784], ["Sb", "6c", 0, 0, 0.3636], ["Sb", "6c", 0, 0, 0.4526], ["Te", "3a", 0, 0, 0], ["Te", "6c", 0, 0, 0.277]], "relaxed_in": "r²SCAN+rVV10", "starting_structure": "a calculated one from the Materials Project", "slab": {"atoms": 33, "thickness_A": 11.1, "surface_cell": {"a": 4.31, "b": 21.72, "gamma": 90.0}}}, "values": {"mean_surface_energy_J_per_m2": 0.51, "work_function_eV": [4.37, 4.37], "mean_tensile_surface_stress_averaged_over_directions_N_per_m": 0.8, "outer_atoms_move_out_from_slab_middle_A": [{"Sb": -0.1}, {"Te": -0.01}]}, "ground_state": {"method": "r²SCAN+rVV10", "program": "dft", "energy_above_hull_meV_per_atom": 4, "magnetic_order": "none"}, "notes_on_the_results": {"notes": ["Another cut of this face gives 0.51 J/m², as the mean of its two sides.", "The remaining notes are on the crystal's structure and ground state.", "Spin–orbit coupling takes the ground state's density of states at the Fermi level from 0.06 to 0.03 per eV per atom."]}, "run_times": {"this_property": ["The learned potential PET-OMat, first guess at the structure, which DFT may not use (11 atoms): 6 s on 4 vCPUs (AMD EPYC).", "The learned potential PET-OMat, screening and relaxations of candidate slabs, 3 runs (at most 128 atoms): from 70 s (1 face) to 4.3 min (15 faces) on 16 vCPUs, summing to 7.5 min.", "r²SCAN+rVV10 relaxation in a fixed cell, 4 runs (cell with vacuum): from 14 s (11 atoms, 81 k-points, 5 steps) to 2.3 min (33 atoms, 18 k-points, 7 steps) on 16 vCPUs (AMD EPYC), summing to 6.3 min.", "r²SCAN+rVV10 single point, 5 runs: from 10 s (11 atoms, 169 k-points, cell with vacuum) to 65 s (33 atoms, 39 k-points, cell with vacuum) on 16 vCPUs (AMD EPYC), summing to 3.8 min.", "r²SCAN+rVV10 single point (11 atoms, 741 k-points): 4.9 min on 4 vCPUs (Intel Xeon Platinum 8175M).", "r²SCAN+rVV10 single point (11 atoms, 676 k-points): 79 s on 4 vCPUs (AMD EPYC).", "Together these used 5.1 vCPU-hours.", "These runs were for 4 cuts of its faces together."]}}